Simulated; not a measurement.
{"formula": "InPO4", "space_group": "Cmcm", "property": "pair of antisites", "of": {"defect": "O and P on each other's sites", "ends_as": "another defect, in which an exchanged atom lies far from the site that it was given", "charge": 0}, "method": {"name": "r²SCAN supercell, relaxed in a fixed cell", "program": "dft", "known_error": "It wasn't checked against measurement; in our tests larger cells changed it by up to 0.52 eV, and may change it by more where the two atoms aren't neighbours or leave their sites."}, "notes": ["Two nearby atoms of unlike elements, from among O and P, were exchanged in a supercell of 96 atoms that repeats every 10.7 Å, and all atoms were relaxed in the fixed cell.", "Only the neutral defect was calculated, though in a crystal with a gap a charged one may cost less.", "An element's sites are numbered in the order in which the structure lists them.", "The remaining notes are on the crystal's structure and ground state.", "The gap in r²SCAN is typically 20 to 30% too narrow, by our tests."], "structure": {"cell": {"a": 5.334, "b": 8.029, "c": 6.813}, "sites": [["In", "4a", 0, 0, 0], ["P", "4c", 0, 0.3528, 0.25], ["O", "8f", 0, 0.2537, 0.0609], ["O", "8g", 0.239, 0.4666, 0.25]], "relaxed_in": "r²SCAN", "starting_structure": "a measured one from the Crystallography Open Database"}, "values": {"energy_to_exchange_two_nearby_atoms_eV": 12.22}, "ground_state": {"method": "r²SCAN", "program": "dft", "energy_above_hull_meV_per_atom": 0, "magnetic_order": "none"}, "notes_on_the_results": {"notes": ["The cheapest pair that stays exchanged is O2–P (1.57 Å), whose exchange takes 12.22 eV.", "The exchanged O ends 0.9 Å from the site that it was given, so the energy is that of what the swap turns into, and not of a plain pair of antisites. The distances that shorten by 0.4 Å or more, to under 3.6 Å, are 1 O–P from 2.55 to 1.58 Å, 1 O–O from 3.40 to 2.61 Å and 2 O–O from 3.51 to 2.92 Å. In all, 1 O and 1 P move by 0.7 to 0.9 Å.", "The crystal's gap in r²SCAN is 3.31 eV, and the swap leaves 2.0 electrons in it, about 1.3 eV above the valence band.", "A learned potential (PET-OMat) gave DFT its first guesses, and found no other low minimum by pushing the atoms around this pair, leaving aside any in which it goes back. Also relaxed: O1–P (3.80 Å) from a pushed guess, 0.92 eV higher. O1–P (1.51 Å) and O1–P (3.51 Å) don't count, since on relaxing one of the two atoms goes back to its own site. But the exchange of O1–P (1.51 Å) then leaves another defect, with an atom of O 1.0 Å from the nearest O site. That takes only about 6.7 eV, on the relaxation's k-points and with no further check, so the crystal may disorder more easily than its swap suggests. The relaxation kept any symmetry that the pair has, which may be all that stops its atoms from going back."]}, "run_times": {"this_property": ["The learned potential PET-OMat, relaxations of a supercell with an antisite pair, 2 runs (96 atoms, 2 defect positions): 2.6 to 3.1 min each on 16 vCPUs (AMD EPYC).", "r²SCAN relaxation in a fixed cell, 6 runs (96 atoms, 8 k-points): from 28 s (7 steps) to 2.2 min (24 steps) on 16 vCPUs (AMD EPYC), summing to 6.3 min.", "r²SCAN single point, 10 runs (96 atoms): from 31 s (8 k-points, spin-polarised) to 55 s (16 k-points) on 16 vCPUs (AMD EPYC), summing to 7.1 min.", "r²SCAN single point, 2 runs (12 atoms): 7 s (64 k-points) and 8 s (128 k-points) on 4 vCPUs (AMD EPYC).", "Together these used 5.1 vCPU-hours.", "Its runs, timed or not, include those on the perfect crystal."]}}